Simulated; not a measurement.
{"formula": "Nb2PtSe2S4", "space_group": "C2/m", "property": "Bader charges", "method": {"name": "r²SCAN+rVV10, with Bader's analysis of the density", "program": "our DFT code", "known_error": "In our tests on over 100 crystals, our DFT code's and VASP's mean charges of an element differed by 0.01 e in the median, and by about 0.3 e at most, in perchlorates, where our DFT code's match a calculation with all the electrons."}, "notes": ["A Bader charge is not an oxidation state: in a salt it's usually smaller, and in an alloy it also counts how the atoms share the space.", "Our own script averages the atoms' charges, and gives any maximum of the density on a bond between two like atoms of a non-metal or metalloid to those atoms.", "Electrons between the atoms, as in an electride, count as an atom's unless the density has a maximum there.", "The values leave out spin–orbit coupling."], "structure": {"cell": {"a": 12.131, "b": 3.303, "c": 10.101, "beta": 115.55}, "sites": [["Pt", "2a", 0, 0, 0], ["Nb", "4i", 0.3243, 0, 0.7177], ["Se", "4i", 0.3447, 0, 0.4578], ["S", "4i", 0.0089, 0, 0.236], ["S", "4i", 0.2127, 0, 0.1229]], "relaxed_in": "r²SCAN+rVV10", "starting_structure": "a calculated one from the Open Quantum Materials Database"}, "values": {"mean_charges_e": {"Pt": 0.17, "Nb": 1.82, "Se": -0.62, "S": -0.64}, "mean_basin_volumes_Å3": {"Pt": 19.0, "Nb": 12.1, "Se": 25.2, "S": 22.3}}, "ground_state": {"method": "r²SCAN+rVV10", "program": "our DFT code", "energy_above_hull_meV_per_atom": 38, "magnetic_order": "none"}, "run_times": {"this_property": ["Our DFT code, r²SCAN+rVV10 single point with Bader charges (9 atoms, 480 k-points): 14 s on 16 vCPUs (AMD EPYC)."]}}